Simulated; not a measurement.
{"formula": "Y3NiRh", "space_group": "P2_1/m", "property": "plasma frequency and Fermi velocity", "method": {"name": "r²SCAN", "program": "The DFT code and BoltzTraP2 26.3.1", "known_error": "In our tests on 28 metals, its plasma frequencies missed the measured ones by 13% in the median and were mostly too high, most of all in the magnets Fe and FeSn, at 1.7 and 2.6 times the measured."}, "notes": ["BoltzTraP2 interpolated the bands from 663 irreducible k-points. The sums over the Fermi surface are at 300 K, without spin–orbit coupling. The plasma frequency is Drude's, unscreened. All electrons are taken to have one mean free path λ, which isn't calculated. Correlations that make electrons heavier are left out."], "structure": {"cell": {"a": 7.392, "b": 3.965, "c": 8.311, "beta": 108.99}, "sites": [["Y", "2e", 0.0996, 0.25, 0.2416], ["Y", "2e", 0.3041, 0.25, 0.9296], ["Y", "2e", 0.6394, 0.25, 0.396], ["Ni", "2e", 0.0536, 0.25, 0.5794], ["Rh", "2e", 0.6335, 0.25, 0.8064]], "relaxed_in": "r²SCAN", "starting_structure": "a calculated one from the Alexandria database"}, "values": {"plasma_frequency_eV": 2.45, "rms_fermi_velocity_1e5_m_per_s": 2.77, "resistivity_times_mean_free_path_1e-16_ohm_m2": 24.0, "lowest_plasma_frequency_eV": 2.14, "highest_plasma_frequency_eV": 2.85, "resistivity_times_mean_free_path_along_best_axis_1e-16_ohm_m2": 18.4, "resistivity_times_mean_free_path_along_worst_axis_1e-16_ohm_m2": 30.0}, "ground_state": {"method": "r²SCAN", "program": "dft", "energy_above_hull_meV_per_atom": 37, "magnetic_order": "none"}, "notes_on_the_results": {"notes": ["The plasma frequency is 2.85 eV along b, 2.31 at 16° from [101] and 2.14 at 9° from [10−1], with a root mean square of 2.45. On their own k-mesh, these sums have 0.69 states per eV and atom at the Fermi level.", "The resistivity times λ is 18.4 × 10⁻¹⁶ Ω m² along b, 26.8 at 9° from [101] and 30.0 along [10−1], with a harmonic mean of 24.0."]}, "run_times": {"this_property": ["r²SCAN single point with band energies, 5 runs (10 atoms, 192 k-points): from 11 s (bands at 95 k-points) to 24 s (bands at 663 k-points) on 16 vCPUs (AMD EPYC), summing to 92 s.", "BoltzTraP2, band interpolation and Boltzmann transport, 3 runs (10 atoms, 6 bands): from 2 s (95 irreducible k-points) to 4 s (663 irreducible k-points) on 4 vCPUs (AMD EPYC), summing to 9 s.", "Together these used 25 vCPU-minutes."]}}